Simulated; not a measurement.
{"formula": "ZrMnNi", "space_group": "Amm2", "property": "Bader charges", "method": {"name": "r²SCAN, with Bader's analysis of the density", "program": "our DFT code", "known_error": "In our tests on over 100 crystals, our DFT code's and VASP's mean charges of an element differed by 0.01 e in the median, and by about 0.3 e at most, in perchlorates, where our DFT code's match a calculation with all the electrons."}, "notes": ["Sites are numbered by element in the order of the structure's list, and are given only where an element's atoms differ by 0.05 e or more.", "A Bader charge is not an oxidation state: in a salt it's usually smaller, and in an alloy it also counts how the atoms share the space.", "Our own script averages the atoms' charges, and gives any maximum of the density on a bond between two like atoms of a non-metal or metalloid to those atoms.", "Electrons between the atoms, as in an electride, count as an atom's unless the density has a maximum there.", "The remaining notes are on the crystal's structure and ground state.", "r²SCAN can give a metal moments that are too large, or that the real one lacks, and can choose the wrong order.", "r²SCAN's large moments on Mn made several metals' volumes over 5% too large in our tests."], "caution": "The crystal's structure or ground state is in some doubt; see the notes after the results.", "structure": {"cell": {"a": 8.221, "b": 5.125, "c": 8.672}, "sites": [["Zr", "4c", 0.1899, 0, 0], ["Zr", "4c", 0.3158, 0, 0.3326], ["Mn", "4c", 0.2632, 0, 0.6655], ["Mn", "4d", 0, 0.2472, 0.2579], ["Ni", "2a", 0, 0, 0.5084], ["Ni", "2b", 0.5, 0, 0.8398], ["Ni", "4e", 0.5, 0.2593, 0.5816]], "relaxed_in": "r²SCAN", "starting_structure": "a calculated one from the Materials Project"}, "values": {"mean_charges_e": {"Zr": 1.24, "Mn": -0.3, "Ni": -0.95}, "charges_of_unlike_sites_e": {"Mn1": -0.17, "Mn2": -0.42, "Ni1": -1.17, "Ni2": -0.84, "Ni3": -0.89}, "mean_basin_volumes_Å3": {"Zr": 15.2, "Mn": 14.9, "Ni": 15.6}}, "ground_state": {"method": "r²SCAN", "program": "our DFT code", "energy_above_hull_meV_per_atom": 29, "magnetic_order": "ferrimagnetic"}, "notes_on_the_results": {"notes": ["The remaining notes are on the crystal's structure and ground state.", "Another structure of this formula, one from the Materials Project in space group Imma, lies 24 meV per atom below the crystal."]}, "run_times": {"this_property": ["Our DFT code, r²SCAN single point with Bader charges (12 atoms, 500 k-points, spin-polarised): 86 s on 16 vCPUs (AMD EPYC)."]}}